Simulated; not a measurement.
{"formula": "Y6Zn5In", "space_group": "Immm", "property": "optical response and colour of a metal", "method": {"name": "r²SCAN", "program": "dft", "known_error": "In our tests on 21 metals, its reflectance near 633 nm missed the measured one by 4 percentage points in the median, but by 19 to 28 in copper, TiN and AuAl₂, and in an earlier test by 38 in VN."}, "notes": ["The spectrum is that of independent particles, without local fields or spin–orbit coupling. The free electrons' damping isn't calculated, but taken as 0.1 eV. The transitions between bands are smeared by 0.1 eV, and their lifetimes, which would smooth peaks and dips, are left out.", "A reflectance is a flat surface's at normal incidence, and the colour is that of its mirror reflection in daylight. They and ε are means over polarisations. The film is free-standing and has that mean ε, and the sunlight is AM1.5G. The sphere is far smaller than the wavelength, and a value for a range is a mean over photon energy.", "The lowest plasmon is taken as the first energy at which ε₁ rises through zero with an ε₂ under 2, or under 5 if that zero is sharp. The strongest peak of energy loss can lie far higher. Over 8 eV ε₁ often grazes zero, so the plasmon can be many eV wide, and another zero could have counted. Its energy hasn't been tested against measurement."], "values": {"unscreened_plasma_energy_of_free_electrons_eV": 3.31, "least_unscreened_plasma_energy_over_polarisations_eV": 3.22, "polarisation_of_plasmon_and_onset": "none, as they are those of the mean ε", "lowest_plasmon_eV": 12.66, "interband_onset_eV": null, "reflectance_percent": {"450 nm": 51, "550 nm": 51, "633 nm": 51, "650 nm": 51}, "permittivity_at_633_nm": {"ε1": 3.4, "ε2": 19}, "interband_ε2": {"0.5 eV": 21, "0.75 eV": 7.1, "1 eV": 10, "1.25 eV": 22, "1.5 eV": 23, "2 eV": 19, "3 eV": 14, "5 eV": 4.7}, "colour_CIELAB": {"L*": 77, "a*": 0, "b*": 0, "C*": 0}, "sunlight_absorbed_by_an_opaque_piece_percent": 47, "daylight_through_a_10_nm_film_percent": 24, "width_of_hyperbolic_range_eV": 0.0, "absorption_of_a_small_sphere_in_water_um2_per_um3": {"400 to 700 nm": 15, "700 to 1350 nm": 5.3}, "mean_interband_ε2_from_800_to_2500_nm": 15}, "structure": {"cell": {"a": 5.082, "b": 7.231, "c": 15.246}, "sites": [["Y", "4g", 0, 0.2388, 0], ["Y", "8l", 0, 0.2558, 0.3293], ["Zn", "2b", 0, 0.5, 0.5], ["Zn", "4i", 0, 0, 0.1675], ["Zn", "4j", 0.5, 0, 0.335], ["In", "2c", 0.5, 0.5, 0]], "relaxed_in": "r²SCAN", "starting_structure": "a calculated one from the Alexandria database"}, "ground_state": {"method": "r²SCAN", "program": "dft", "energy_above_hull_meV_per_atom": 13, "magnetic_order": "none"}, "notes_on_the_results": {"notes": ["The free electrons' plasma energy is 3.31 eV (3.5 along a, 3.2 along b and 3.2 along c). The mean ε₁ first rises through zero at 0.87 eV, but with an ε₂ of 9.0 that is too damped to count as a plasmon. The lowest zero that is sharp, or has little loss, is the plasmon at 12.66 eV.", "Up to 8 eV, the mean ε₂ of the transitions between bands has local peaks of 23 at 1.4 eV and 6.9 at 6.4 eV. It is already over 1 at 0.3 eV, the lowest energy that is looked at, so no onset is given. A clear window, in which it stays under 1 just above the plasmon, is looked for only where the plasmon lies under 5 eV.", "Between 0.5 and 5 eV, a small sphere of it in water absorbs with its most prominent peak at 0.84 eV, where its cross-section for each volume is 10 μm² per μm³ and ε is −2.7 + 7.8i for the polarisation that absorbs most. By 5 eV that cross-section has risen further, to 108. The sphere's plasmon needs ε₁ near −3.5 and a small ε₂.", "From 2.44 eV to 2.50 eV, ε₁ is negative for one polarisation and positive for another. But to count as hyperbolic it has to be larger in size than ε₂ in both, and no such range is 0.05 eV wide. Within that stretch it comes nearest at 2.48 eV, where ε is −0.21 + 17i along a, −0.21 + 17i along b and 0.17 + 17i along c."]}, "run_times": {"this_property": ["r²SCAN single point with independent-particle optics (12 atoms, 192 k-points, 96-point k-mesh for the optics, 180 bands, k·p interpolation between the k-points): 2.6 min on 4 vCPUs (AMD EPYC)."]}}